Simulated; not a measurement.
{"material": "amorphous SiO₂/largely crystalline HfO₂ with an oxide layer of 50% Ce and 50% Ga", "family": "dipole layers between amorphous silica and largely crystalline hafnia", "design": {"dopant": "Ce", "codopant": "Ga", "share": 50}, "added_cations_1e14_per_cm2": {"Ce": 3.63, "Ga": 3.63}, "method": "Learned potentials made this structure. NEP89 quenched the two films, and PET-MAD relaxed them, and then, with every mass set to 25 u, melted the middle of the stack at 5000 K, held it at 3200 K for 4.5 ps, cooled it to 1400 K in 9 ps and then to 100 K, and relaxed it. r²SCAN at 500 eV (PAW, Γ point, dipole correction) then relaxed it for up to 12 steps, towards 0.12 eV/Å. Atoms tagged 0 stayed where the potentials put them, and those tagged 2 moved as one body. The undoped stacks' and crystalline oxides' values were calculated beforehand in the DFT code, with the same PAW files. A threshold shift is the vacuum step of a blank, which is the same stack with a layer of HfO₂, less this stack's.", "check_against_measurements": "This method missed its check: for six elements, differences between mean shifts were 0.32 V off, where 0.25 was allowed and predicting no change gives 0.44. That supports a large change's direction, and not its size. The other quantities are unchecked. No measured shift was compared for Ce. No measured shift was compared for Ga.", "limits": "There is no silicon channel, gate metal or fixed charge, and the layer was put at the interface by hand. The potentials have no explicit long-range electrostatics. PET-MAD's energies favour large dipoles more than r²SCAN's do, so it probably exaggerates differences between layers. The slab's free faces can set its gap. The melt's height is fixed by an assumed volume for each oxide, which the added thickness mostly repeats.", "note": "This is one small glass. Its step scatters from glass to glass by 0.6 to 1.2 V, depending on the layer, so only the mean of many is a prediction. A state's shares are as the DFT code divides it among the atoms, and another division would give other shares.", "zero_of_the_shifts": "The blank only adds HfO₂ to HfO₂, which should shift nothing, yet its vacuum step lies 0.26 ± 0.05 V from that of the stack with no layer, for an unknown cause. So the zero of these shifts is unsure by about that much, and those from the blank were mostly more negative than the measured ones. This layer's mean shift is negative from the blank and positive from the stack with no layer, so the calculation doesn't show which way it moves a threshold.", "threshold_shift_of_all_cells_V": {"mean": -0.253, "standard_error": 0.059, "cells": 126, "mean_from_the_stack_with_no_layer": 0.024}, "r2SCAN": {"vacuum_step_hafnia_less_silica_eV": -1.916, "slab_gap_eV": 1.026, "highest_filled_state_shares": {"O": 0.94, "Si": 0.03, "Hf": 0.0, "Ce": 0.02, "Ga": 0.01}, "lowest_empty_state_shares": {"O": 0.04, "Si": 0.0, "Hf": 0.0, "Ce": 0.95, "Ga": 0.0}, "threshold_shift_V": 0.65, "largest_force_left_eV_per_angstrom": 0.082, "dopants": {"Ce": {"effective_coordination_number": 5.24, "oxygen_bond_angstrom": 2.249, "share_of_its_oxygens_on_Si": 0.5, "share_of_its_oxygens_on_Hf": 0.5}, "Ga": {"effective_coordination_number": 4.07, "oxygen_bond_angstrom": 1.866, "share_of_its_oxygens_on_Si": 0.5, "share_of_its_oxygens_on_Hf": 0.36}}, "Si_O_Si_bridges": 39, "oxygens_on_one_Si": 18, "O_O_bonds": 0}, "structure_from_the_learned_potentials": {"cell_angstrom": [10.5, 10.5, 29.0], "elements": "O O Si O O O O O O Si Si O Si Si Si O O O Si O O O Si O O O Si Si O O Si O O O Si O Si O O Si O O O O O Si O Si O Si Si O O Si Si Si O O O O O Si O O O O Si Si O O O O Hf O O Hf Hf O O Hf O O O Hf O O O O O O O O O Hf O O O Hf Hf O O Hf O Hf O O Hf O Hf O Hf O O O Hf O Hf Hf O O O O O Hf Hf O Hf Hf Hf Hf O O O O O O Hf O O O O Hf O O O Ce Ga Ga Ga O Ce O O O O O Ga O O O O O O Ce Ce O", "tags": "0111101110000010111110111110000101101110001000100110001101101110110101012112212111112221121122221122211112222121211112222211211211111122112222221111111111111111111111", "positions_angstrom": [[4.499, 5.243, 8.082], [1.964, 2.725, 9.793], [4.37, 3.597, 11.842], [5.139, 8.535, 13.403], [2.675, 8.7, 11.913], [5.368, 9.921, 7.911], [5.729, 2.8, 11.554], [9.577, 0.105, 9.897], [0.067, 6.023, 10.409], [0.792, 3.009, 8.732], [7.914, 2.068, 6.458], [8.447, 5.785, 8.591], [2.76, 0.124, 5.717], [0.438, 2.083, 5.947], [9.047, 6.46, 9.925], [2.792, 8.955, 5.304], [6.503, 5.964, 15.23], [9.036, 8.055, 9.634], [0.678, 5.587, 11.885], [8.072, 6.067, 11.128], [1.0, 8.787, 9.815], [0.823, 3.657, 5.563], [5.165, 10.111, 13.735], [6.134, 0.9, 9.915], [9.978, 8.963, 11.975], [8.158, 1.676, 11.417], [1.945, 6.975, 15.321], [3.788, 9.513, 8.105], [1.086, 4.467, 8.013], [6.609, 2.054, 5.453], [2.963, 7.455, 6.135], [3.909, 4.519, 10.577], [4.731, 3.863, 5.827], [3.529, 0.052, 13.907], [4.206, 5.842, 9.631], [4.02, 1.155, 5.299], [1.616, 2.684, 11.391], [2.119, 6.139, 12.352], [7.672, 4.603, 13.21], [8.201, 5.135, 7.134], [9.337, 1.757, 5.704], [6.716, 5.608, 6.565], [7.944, 7.329, 13.455], [8.079, 3.522, 7.162], [2.84, 0.066, 7.337], [6.01, 0.874, 8.327], [5.257, 6.644, 10.573], [5.057, 2.26, 5.985], [9.622, 5.495, 6.364], [9.602, 1.535, 10.653], [6.537, 1.413, 11.402], [3.342, 8.028, 7.612], [1.396, 0.926, 5.257], [5.08, 5.308, 6.552], [2.469, 8.417, 10.313], [8.357, 5.939, 12.717], [7.493, 1.018, 7.648], [0.483, 1.515, 11.582], [0.828, 3.98, 11.895], [1.676, 6.366, 6.152], [2.9, 6.874, 9.887], [7.761, 6.172, 16.261], [9.887, 2.764, 9.583], [4.261, 6.503, 5.754], [3.5, 9.496, 9.677], [9.999, 5.925, 12.952], [0.707, 5.04, 6.501], [10.005, 9.117, 10.374], [0.707, 1.94, 7.529], [3.074, 2.606, 12.144], [5.08, 1.998, 7.598], [5.917, 0.416, 12.524], [9.105, 4.66, 22.204], [5.227, 7.584, 16.888], [5.642, 5.31, 19.959], [3.853, 2.073, 23.309], [7.353, 2.074, 23.311], [5.701, 2.27, 19.782], [5.602, 6.022, 23.684], [2.268, 8.918, 18.301], [2.276, 10.156, 20.088], [4.09, 8.082, 19.198], [0.362, 9.66, 18.413], [0.034, 4.093, 16.009], [0.349, 8.796, 21.928], [9.106, 3.218, 23.733], [3.853, 8.795, 21.925], [0.563, 0.088, 13.963], [7.226, 2.23, 17.639], [3.857, 6.074, 21.726], [3.95, 2.352, 17.925], [6.804, 2.546, 14.882], [7.347, 8.794, 21.926], [9.098, 9.908, 22.211], [7.351, 6.076, 21.726], [9.098, 0.774, 23.684], [2.126, 4.783, 20.071], [0.3, 5.864, 19.568], [5.601, 9.912, 22.214], [7.358, 3.545, 21.918], [2.102, 3.215, 23.727], [0.278, 0.788, 19.663], [1.88, 3.008, 16.317], [8.914, 8.952, 18.029], [9.055, 4.928, 20.142], [0.353, 6.076, 21.724], [5.606, 4.662, 22.202], [5.602, 0.777, 23.69], [0.35, 7.319, 23.314], [8.937, 10.042, 20.017], [3.852, 7.32, 23.314], [5.614, 0.139, 15.258], [9.097, 8.464, 23.738], [5.584, 10.235, 20.01], [7.658, 1.077, 15.751], [1.786, 7.259, 19.459], [7.557, 6.237, 19.621], [0.351, 2.072, 23.308], [2.101, 6.02, 23.68], [3.855, 3.544, 21.916], [2.101, 0.773, 23.681], [0.349, 0.825, 21.725], [3.7, 5.123, 18.0], [7.433, 1.104, 19.467], [7.348, 7.319, 23.315], [7.226, 5.567, 17.735], [2.289, 3.62, 18.182], [2.101, 9.907, 22.209], [5.594, 8.976, 18.139], [3.673, 6.244, 19.658], [1.101, 5.612, 15.362], [3.474, 6.599, 14.825], [1.893, 2.056, 19.381], [7.25, 10.276, 17.775], [3.859, 0.825, 21.727], [2.101, 8.463, 23.737], [3.967, 1.019, 19.602], [2.088, 7.676, 16.781], [7.349, 0.825, 21.727], [0.353, 3.545, 21.914], [5.598, 8.466, 23.743], [2.105, 4.659, 22.202], [9.102, 6.022, 23.682], [5.604, 3.22, 23.729], [8.358, 7.67, 16.436], [5.798, 3.703, 17.993], [0.266, 0.67, 15.674], [1.976, 9.574, 13.409], [4.753, 6.066, 16.026], [9.393, 10.102, 16.347], [9.305, 8.825, 14.04], [9.698, 2.187, 15.735], [1.294, 8.094, 14.344], [1.897, 0.267, 16.466], [3.946, 10.288, 17.898], [4.988, 4.174, 15.973], [6.295, 4.2, 14.326], [8.869, 5.085, 15.866], [4.764, 4.543, 13.127], [0.449, 4.567, 17.957], [9.454, 7.173, 18.953], [9.257, 1.977, 19.392], [7.124, 8.07, 19.091], [4.166, 6.835, 12.504], [3.564, 1.315, 15.908], [8.088, 10.448, 14.145]]}, "structure_after_r2SCAN": {"cell_angstrom": [10.5, 10.5, 29.0], "elements": "O O Si O O O O O O Si Si O Si Si Si O O O Si O O O Si O O O Si Si O O Si O O O Si O Si O O Si O O O O O Si O Si O Si Si O O Si Si Si O O O O O Si O O O O Si Si O O O O Hf O O Hf Hf O O Hf O O O Hf O O O O O O O O O Hf O O O Hf Hf O O Hf O Hf O O Hf O Hf O Hf O O O Hf O Hf Hf O O O O O Hf Hf O Hf Hf Hf Hf O O O O O O Hf O O O O Hf O O O Ce Ga Ga Ga O Ce O O O O O Ga O O O O O O Ce Ce O", "tags": "0111101110000010111110111110000101101110001000100110001101101110110101012112212111112221121122221122211112222121211112222211211211111122112222221111111111111111111111", "positions_angstrom": [[4.499, 5.243, 8.082], [1.975, 2.714, 9.781], [4.38, 3.578, 11.808], [5.139, 8.525, 13.366], [2.651, 8.672, 11.887], [5.368, 9.921, 7.911], [5.754, 2.81, 11.518], [9.59, 0.072, 9.916], [0.07, 5.978, 10.407], [0.792, 3.009, 8.732], [7.914, 2.068, 6.458], [8.447, 5.785, 8.591], [2.76, 0.124, 5.717], [0.438, 2.083, 5.947], [9.048, 6.42, 9.935], [2.792, 8.955, 5.304], [6.48, 5.887, 15.151], [9.018, 8.024, 9.72], [0.677, 5.546, 11.879], [8.073, 5.95, 11.111], [1.002, 8.748, 9.759], [0.823, 3.657, 5.563], [5.109, 10.092, 13.688], [6.13, 0.884, 9.915], [10.102, 8.936, 11.992], [8.165, 1.64, 11.422], [1.929, 6.886, 15.224], [3.788, 9.513, 8.105], [1.086, 4.467, 8.013], [6.609, 2.054, 5.453], [2.963, 7.455, 6.135], [3.902, 4.518, 10.568], [4.731, 3.863, 5.827], [3.456, -0.02, 13.862], [4.224, 5.824, 9.61], [4.02, 1.155, 5.299], [1.637, 2.652, 11.377], [2.098, 6.137, 12.333], [7.696, 4.488, 13.193], [8.201, 5.135, 7.134], [9.337, 1.757, 5.704], [6.716, 5.608, 6.565], [7.911, 7.237, 13.401], [8.079, 3.522, 7.162], [2.84, 0.066, 7.337], [6.01, 0.874, 8.327], [5.306, 6.609, 10.528], [5.057, 2.26, 5.985], [9.622, 5.495, 6.364], [9.613, 1.509, 10.655], [6.54, 1.406, 11.389], [3.342, 8.028, 7.612], [1.396, 0.926, 5.257], [5.08, 5.308, 6.552], [2.466, 8.403, 10.286], [8.354, 5.84, 12.698], [7.493, 1.018, 7.648], [0.503, 1.486, 11.576], [0.861, 3.941, 11.917], [1.676, 6.366, 6.152], [2.939, 6.866, 9.901], [7.725, 6.095, 16.189], [9.895, 2.747, 9.596], [4.261, 6.503, 5.754], [3.498, 9.493, 9.678], [9.989, 5.857, 12.948], [0.707, 5.04, 6.501], [10.036, 9.087, 10.387], [0.707, 1.94, 7.529], [3.105, 2.566, 12.109], [5.08, 1.998, 7.598], [5.862, 0.446, 12.518], [9.053, 4.55, 22.117], [5.197, 7.495, 16.812], [5.595, 5.174, 19.858], [3.802, 1.963, 23.222], [7.302, 1.964, 23.224], [5.635, 2.158, 19.703], [5.551, 5.912, 23.597], [2.216, 8.802, 18.214], [2.235, 10.039, 20.003], [4.042, 7.964, 19.111], [0.3, 9.481, 18.399], [0.007, 4.016, 15.898], [0.298, 8.686, 21.841], [9.054, 3.107, 23.646], [3.801, 8.685, 21.838], [0.543, 0.08, 13.97], [7.2, 2.138, 17.62], [3.806, 5.964, 21.639], [3.901, 2.246, 17.838], [6.76, 2.5, 14.914], [7.296, 8.684, 21.839], [9.046, 9.798, 22.124], [7.3, 5.965, 21.639], [9.047, 0.664, 23.597], [2.071, 4.653, 19.98], [0.245, 5.747, 19.472], [5.549, 9.802, 22.127], [7.306, 3.435, 21.831], [2.051, 3.105, 23.64], [0.236, 0.656, 19.583], [1.805, 2.815, 16.243], [8.86, 8.84, 17.978], [9.007, 4.812, 20.057], [0.302, 5.966, 21.637], [5.554, 4.552, 22.116], [5.55, 0.667, 23.603], [0.298, 7.209, 23.227], [8.876, 9.933, 19.949], [3.8, 7.21, 23.227], [5.506, 0.116, 15.231], [9.046, 8.353, 23.651], [5.533, 10.117, 19.939], [7.654, 1.024, 15.739], [1.737, 7.13, 19.368], [7.507, 6.122, 19.536], [0.3, 1.962, 23.221], [2.049, 5.91, 23.593], [3.804, 3.434, 21.829], [2.05, 0.663, 23.594], [0.298, 0.715, 21.638], [3.638, 5.001, 17.923], [7.384, 0.997, 19.41], [7.296, 7.209, 23.228], [7.181, 5.462, 17.645], [2.233, 3.5, 18.101], [2.049, 9.797, 22.122], [5.555, 8.87, 18.081], [3.617, 6.127, 19.57], [1.146, 5.478, 15.25], [3.467, 6.579, 14.723], [1.843, 1.937, 19.299], [7.195, 10.18, 17.71], [3.807, 0.715, 21.64], [2.049, 8.352, 23.65], [3.922, 0.913, 19.526], [2.056, 7.539, 16.709], [7.297, 0.715, 21.64], [0.302, 3.435, 21.827], [5.547, 8.356, 23.656], [2.053, 4.549, 22.116], [9.05, 5.912, 23.595], [5.552, 3.109, 23.642], [8.294, 7.599, 16.371], [5.747, 3.607, 17.887], [0.23, 0.595, 15.682], [1.866, 9.504, 13.336], [4.724, 6.003, 15.926], [9.359, 10.029, 16.326], [9.247, 8.744, 14.013], [9.63, 2.104, 15.71], [1.234, 8.029, 14.309], [1.812, 0.07, 16.526], [3.92, 10.192, 17.815], [4.922, 4.123, 15.904], [6.277, 4.127, 14.268], [8.88, 5.055, 15.791], [4.763, 4.527, 13.09], [0.426, 4.483, 17.836], [9.391, 7.036, 18.854], [9.223, 1.851, 19.329], [7.076, 7.96, 19.036], [4.175, 6.814, 12.433], [3.484, 1.128, 15.892], [7.986, 10.351, 14.158]]}, "run_times": ["melt and quench of 2 cells with the learned potential PET-MAD, 64 runs (166 atoms): 2,570 to 5,156 s each on 4 vCPUs (AMD EPYC, Intel Xeon).", "r²SCAN relaxation, 128 runs (166 atoms): 388 to 4,850 s each on 16 vCPUs (AMD EPYC, Intel Xeon).", "HSE06 single point, 4 runs (166 atoms): 879 to 1,239 s each on 16 vCPUs (AMD EPYC, Intel Xeon)."]}